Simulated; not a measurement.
{"formula": "C9H6FeO8", "space_group": "P-1", "property": "electric field gradients and quadrupole couplings", "method": {"name": "r²SCAN+rVV10", "program": "dft", "known_error": "In our tests on 74 crystals, 83 quadrupole couplings of various elements lay typically 10% from the measured ones, and within 25% four times in five, though small ones can be far off."}, "notes": ["The gradients are for atoms at rest. Vzz is the tensor's principal value of largest size. A coupling is the size of eQVzz/h, for the isotope's tabulated quadrupole moment Q (Stone, IAEA, INDC(NDS)-0833, 2021). A site's number counts its element's sites in the structure's order.", "Our tests had no ²H. Where water or a CH₃, NH₃ or NH₄ group turns, a measured coupling is an average, and can be far smaller.", "The remaining notes are on the crystal's structure and ground state.", "In a crystal of molecules, the gap in r²SCAN+rVV10 was typically 35 to 45% narrower than by G₀W₀ in our tests."], "caution": "Some of these results are doubtful; see the notes after them.", "structure": {"cell": {"a": 6.255, "b": 8.768, "c": 10.571, "alpha": 86.94, "beta": 89.04, "gamma": 68.75}, "sites": [["Fe", "2i", 0.159, 0.2203, 0.321], ["H", "2i", 0.0518, 0.8096, 0.0674], ["H", "2i", 0.1286, 0.1616, 0.7961], ["H", "2i", 0.2064, 0.0139, 0.9265], ["H", "2i", 0.401, 0.5658, 0.1118], ["H", "2i", 0.4478, 0.5921, 0.2765], ["H", "2i", 0.4895, 0.2852, 0.8438], ["C", "2i", -0.002, 0.7896, 0.5363], ["C", "2i", 0.0459, 0.8825, 0.7553], ["C", "2i", 0.0641, 0.1008, 0.8719], ["C", "2i", 0.0898, 0.5544, 0.7143], ["C", "2i", 0.2488, 0.5262, 0.8322], ["C", "2i", 0.2597, 0.2362, 0.161], ["C", "2i", 0.3244, 0.3249, 0.3921], ["C", "2i", 0.3807, 0.0223, 0.3498], ["C", "2i", 0.4891, 0.4083, 0.8201], ["O", "2i", 0.072, 0.9831, 0.1817], ["O", "2i", 0.0979, 0.8025, 0.4479], ["O", "2i", 0.11, 0.4344, 0.6579], ["O", "2i", 0.1629, 0.5862, 0.9296], ["O", "2i", 0.2531, 0.834, 0.7462], ["O", "2i", 0.3427, 0.2315, 0.0639], ["O", "2i", 0.4249, 0.3914, 0.4391], ["O", "2i", 0.4749, 0.1005, 0.63]], "relaxed_in": "r²SCAN+rVV10", "starting_structure": "a measured one from the Crystallography Open Database"}, "values": {"sites": {"Fe": {"Vzz_1e21_V_per_m2": 2.69, "asymmetry": 0.36}, "H1": {"Vzz_1e21_V_per_m2": 2.76, "asymmetry": 0.08, "isotope": "2H", "quadrupole_coupling_size_MHz": 0.191, "highest_NQR_line_MHz": 0.147}, "H2": {"Vzz_1e21_V_per_m2": 2.72, "asymmetry": 0.09, "isotope": "2H", "quadrupole_coupling_size_MHz": 0.188, "highest_NQR_line_MHz": 0.145}, "H3": {"Vzz_1e21_V_per_m2": 2.76, "asymmetry": 0.09, "isotope": "2H", "quadrupole_coupling_size_MHz": 0.191, "highest_NQR_line_MHz": 0.148}, "H4": {"Vzz_1e21_V_per_m2": 2.71, "asymmetry": 0.03, "isotope": "2H", "quadrupole_coupling_size_MHz": 0.187, "highest_NQR_line_MHz": 0.142}, "H5": {"Vzz_1e21_V_per_m2": 2.82, "asymmetry": 0.04, "isotope": "2H", "quadrupole_coupling_size_MHz": 0.195, "highest_NQR_line_MHz": 0.148}, "H6": {"Vzz_1e21_V_per_m2": 2.79, "asymmetry": 0.03, "isotope": "2H", "quadrupole_coupling_size_MHz": 0.193, "highest_NQR_line_MHz": 0.146}, "C1": {"Vzz_1e21_V_per_m2": -7.04, "asymmetry": 0.04}, "C2": {"Vzz_1e21_V_per_m2": -3.9, "asymmetry": 0.98}, "C3": {"Vzz_1e21_V_per_m2": 4.96, "asymmetry": 0.06}, "C4": {"Vzz_1e21_V_per_m2": 5.3, "asymmetry": 0.33}, "C5": {"Vzz_1e21_V_per_m2": 5.36, "asymmetry": 0.12}, "C6": {"Vzz_1e21_V_per_m2": -6.96, "asymmetry": 0.03}, "C7": {"Vzz_1e21_V_per_m2": -7.15, "asymmetry": 0.02}, "C8": {"Vzz_1e21_V_per_m2": -7.07, "asymmetry": 0.03}, "C9": {"Vzz_1e21_V_per_m2": 1.01, "asymmetry": 0.71}, "O1": {"Vzz_1e21_V_per_m2": 15.8, "asymmetry": 0.38, "Vzz_axis": "at 35° to its shortest bond (to C)", "isotope": "17O", "quadrupole_coupling_size_MHz": 9.79, "highest_NQR_line_MHz": 2.86}, "O2": {"Vzz_1e21_V_per_m2": -2.09, "asymmetry": 0.08, "Vzz_axis": "towards a neighbouring C", "isotope": "17O", "quadrupole_coupling_size_MHz": 1.29, "highest_NQR_line_MHz": 0.388}, "O3": {"Vzz_1e21_V_per_m2": -15.0, "asymmetry": 0.53, "Vzz_axis": "at 88° to its shortest bond (to C)", "isotope": "17O", "quadrupole_coupling_size_MHz": 9.27, "highest_NQR_line_MHz": 2.65}, "O4": {"Vzz_1e21_V_per_m2": -16.3, "asymmetry": 0.39, "Vzz_axis": "at 89° to its shortest bond (to C)", "isotope": "17O", "quadrupole_coupling_size_MHz": 10.1, "highest_NQR_line_MHz": 2.95}, "O5": {"Vzz_1e21_V_per_m2": -12.5, "asymmetry": 0.06, "Vzz_axis": "at 89° to its shortest bond (to C)", "isotope": "17O", "quadrupole_coupling_size_MHz": 7.75, "highest_NQR_line_MHz": 2.32}, "O6": {"Vzz_1e21_V_per_m2": 1.91, "asymmetry": 0.86, "Vzz_axis": "at 88° to its shortest bond (to C)", "isotope": "17O", "quadrupole_coupling_size_MHz": 1.18, "highest_NQR_line_MHz": 0.319}, "O7": {"Vzz_1e21_V_per_m2": -2.56, "asymmetry": 0.24, "Vzz_axis": "towards a neighbouring C", "isotope": "17O", "quadrupole_coupling_size_MHz": 1.58, "highest_NQR_line_MHz": 0.469}, "O8": {"Vzz_1e21_V_per_m2": -2.32, "asymmetry": 0.35, "Vzz_axis": "towards a neighbouring C", "isotope": "17O", "quadrupole_coupling_size_MHz": 1.44, "highest_NQR_line_MHz": 0.421}}}, "ground_state": {"method": "r²SCAN+rVV10", "program": "dft", "energy_above_hull_meV_per_atom": 334, "magnetic_order": "none"}, "notes_on_the_results": {"notes": ["By Löwdin's projections, O1's p orbital along the axis of Vzz holds 1.26 electrons, and the two across it 1.71 each on average; O3's p orbital along the axis of Vzz holds 1.77 electrons, and the two across it 1.44 each on average; O4's p orbital along the axis of Vzz holds 1.81 electrons, and the two across it 1.44 each on average. These counts move charge from anions to cations, so they compare only between sites with like neighbours, and to about 0.03 electron. In our tests such counts followed large changes of a gradient, but not always those of about 10%.", "Where the asymmetry is near 1, Vzz's sign and axis say little."]}, "run_times": {"this_property": ["r²SCAN+rVV10 single point with electric field gradients (48 atoms, 80 k-points): 42 s on 16 vCPUs (Intel Xeon).", "r²SCAN+rVV10 single point (48 atoms, 80 k-points): 89 s on 16 vCPUs (Intel Xeon).", "Together these used 35 vCPU-minutes."]}}